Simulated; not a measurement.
{"formula": "YMo2SbO9", "space_group": "C2/c", "property": "point defect", "of": {"defect": "Sb on Y's site", "site": ["Y", "4e", 0, 0.6714, 0.25]}, "method": {"name": "HSE06 supercell at one k-point, with the atoms held where r²SCAN left them after a search in PBEsol, and corrected for its size", "program": "VASP 6.6.1, with our DFT code for the band gap and the permittivities, and pydefect 0.10.1 for the correction"}, "notes": ["VASP then ran HSE06 on four of the defect's structures and on the perfect cell, with the atoms held. Those are the states that were stable in r²SCAN or might become so, and the hybrid hasn't tested any other charge. The valence-band top is the perfect cell's highest level, moved by r²SCAN's step from its k-point to the true top, and the gap of 4.2 eV is HSE06's by our DFT code. These values leave out spin–orbit coupling, which hardly changes the ground state's gap.", "Only the nearest neighbours are listed, so longer bonds may be left out.", "The remaining notes are on the crystal's structure and ground state.", "In a wide-gap oxide of Ti, V, Nb, Ta, Mo or W, the gap in r²SCAN is typically 0 to 15% below the measured edge of absorption, by our tests."], "caution": "Some of these results are doubtful; see the notes after them.", "structure": {"cell": {"a": 12.914, "b": 14.119, "c": 10.712, "beta": 123.86}, "sites": [["Y", "4e", 0, 0.1258, 0.25], ["Y", "4e", 0, 0.6714, 0.25], ["Mo", "8f", 0.1533, 0.1067, 0.0267], ["Mo", "8f", 0.2464, 0.1879, 0.6957], ["Sb", "8f", 0.135, 0.4822, 0.5343], ["O", "8f", 0.0182, 0.4416, 0.6011], ["O", "8f", 0.0806, 0.0147, 0.899], ["O", "8f", 0.0831, 0.2141, 0.9341], ["O", "8f", 0.1176, 0.263, 0.2729], ["O", "8f", 0.1343, 0.0883, 0.176], ["O", "8f", 0.1402, 0.1648, 0.5046], ["O", "8f", 0.1791, 0.269, 0.7549], ["O", "8f", 0.1876, 0.4085, 0.9231], ["O", "8f", 0.2133, 0.4232, 0.2013]], "relaxed_in": "r²SCAN", "starting_structure": "a calculated one from the Materials Project"}, "values": {"host_band_gap_eV": 4.23, "stable_charges": null, "transition_levels": [{"charges": "+2/0", "above_valence_band_eV": null, "below_conduction_band_eV": null}, {"charges": "0/-1", "above_valence_band_eV": 3.76, "below_conduction_band_eV": 0.46}]}, "ground_state": {"method": "r²SCAN", "program": "our DFT code", "energy_above_hull_meV_per_atom": 0, "magnetic_order": "none"}, "notes_on_the_results": {"notes": ["Charges from +2 to −2 were calculated, in a supercell of 52 atoms whose images lie 9.6 Å apart. There, at one mean-value k-point, away from Γ, VASP relaxed 19 defect structures with PBEsol, and then, with r²SCAN, the best at each charge that the defect held. A relaxation stops, often at its first step in the second functional, once it is predicted to gain under 4 meV more in the first or 8 meV in the second, and that gain is counted. One that runs out of steps may have up to 50 meV left. The size correction (after Kumagai and Oba) uses a static permittivity of 9.2 to 13.6 by axis. Of two sites it is on the one that is lowest at a charge of +2, by 0.62 eV in PBEsol. Its other charges were started only there, and on another site its levels may differ.", "The study in r²SCAN has these doubts. At a charge of +2, but for the move of the valence-band top to HSE06's, holes are bound hardly more deeply than in the perfect crystal, if at all, and may lie on the host. So that charge isn't counted. Whether a charge more positive than 0 is stable isn't known, since that turns on an energy that this method can't give. The hybrid ran only on its structures, so a level beside a charge of +2 isn't settled here either.", "As the Fermi level rises through the gap, the defect's charge seems to go from +2 to 0, then −1. (+2/0) isn't settled, and came out 1.22 eV above the valence-band top and 3.01 eV below the conduction-band bottom. It takes more than one electron at once (negative U), and there the charge +1 lies 0.37 eV higher. (0/−1) lies 3.76 eV above the valence-band top and 0.46 eV below the conduction-band bottom.", "Counting from the valence-band top, the study from r²SCAN's energies, in the same gap, has (+2/0) at 1.26 eV. Not all of that study's levels are settled.", "At a charge of +2, it has 8 O at 2.05 to 2.43 Å, where Y had 8 O at 2.30 to 2.43 Å. At a charge of 0, it has 7 O at 2.15 to 2.63 Å, where Y had 8 O at 2.30 to 2.43 Å (of which 1 O is now 2.63 Å away), and lies 0.3 Å off the site. At a charge of −1, with one unpaired electron and 77% of the atoms' spin on one Mo, it has 5 O at 2.11 to 2.57 Å, where Y had 8 O at 2.30 to 2.43 Å (of which 3 O are now 2.67 to 2.75 Å away), and lies 0.4 Å off the site.", "At a charge of −1, HSE06 leaves a force of 0.7 eV/Å, net of any in the perfect cell, on an atom, so that state might gain up to some tenths of an eV by relaxing.", "The study in r²SCAN doesn't count a charge of −1, since a carrier is too loosely held there. By that study one electron traps itself in the perfect crystal, and gains 0.73 eV. So the last electron may belong or pass to the host, and that charge may not be stable. In such a compound of Mo, HSE06's gap may be too wide as well as too narrow, and the levels' depths err with it."], "on_the_method": {"known_error": "This sort of defect wasn't checked systematically, but donors' levels deeper than 0.1 eV were 0.3 eV from measured ones on average, and anion vacancies' 0.5 eV."}}, "run_times": {"this_property": ["Our DFT code, r²SCAN single point (52 atoms, 18 k-points): 14 s on 16 vCPUs (AMD EPYC).", "Our DFT code, HSE06 single point with band energies (52 atoms, 8 k-points, bands at 2 k-points): 4.5 min on 32 vCPUs (AMD EPYC).", "Our DFT code, r²SCAN single point with band energies (52 atoms, 3×3×3 k-mesh, bands at 4 k-points): 19 s on 16 vCPUs (AMD EPYC).", "Our DFT code, r²SCAN DFPT Γ-point phonons, permittivity and Born charges with their ground state (52 atoms, 18 k-points, further k-points of its own for the field's response): 5.3 min on 16 vCPUs (AMD EPYC).", "pydefect, finite-size charge corrections, 20 runs: 2 s each on 4 vCPUs (Intel Xeon), summing to 40 s.", "Its runs, timed or not, include those on the perfect crystal, and the semilocal search for the defect's structures."]}}